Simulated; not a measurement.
{"formula": "Ba2Mn(OH)6", "space_group": "P2_1/c", "property": "electronic permittivity and Born charges", "method": {"name": "HSE06 perturbation theory, with the ions held, on the structure from r²SCAN+U (U = 1.7 eV on Mn), in its magnetic order", "program": "dft", "known_error": "In our tests of HSE06 on 15 magnetic insulators, beside four in which it gave no value or didn't finish, the electronic permittivity was typically 6% from the measured one, and no crystal's mean error was much over 10%, except in two compounds of Eu, whose values were 20 and 51% too high, but no tested crystal was molecular or hydrogen-bonded."}, "notes": ["The indices and the reflectance, at normal incidence, hold well below the gap and above the vibrations, and the polarisability is by Clausius and Mossotti's relation. A single permittivity is a mean over directions, and the single index and the reflectance follow from the mean electronic permittivity. The principal indices are listed lowest first, and the birefringence is their spread.", "Tensors have x along a and y in the plane of a and b, and a Born tensor is that of the atom at its site's listed position, with a row for each direction of the field. An element's sites are numbered in the structure's order.", "The structure's stability wasn't tested in HSE06.", "The remaining notes are on the crystal's structure and ground state.", "In our tests on oxides of divalent Mn or Ni, the gap in r²SCAN with a U was mostly too narrow, by up to 1.8 eV.", "r²SCAN+U can choose the wrong magnetic order, or give one to a crystal that really has none."], "values": {"electronic_permittivity": 2.94, "refractive_index": 1.72, "principal_refractive_indices": [1.71, 1.716, 1.719], "birefringence": 0.009, "reflectance_below_the_gap": 0.069, "electronic_polarisability_Å3_per_formula_unit": 15.5, "electronic_permittivity_tensor": [[2.95, 0, 0], [0, 2.93, 0], [0, 0, 2.95]], "born_charges_e": [{"site": "Ba", "mean": 2.65, "tensor": [[2.64, -0.09, -0.01], [-0.1, 2.67, -0.07], [0, -0.06, 2.63]]}, {"site": "Mn", "mean": 2.27, "tensor": [[2.22, -0.04, -0.01], [-0.06, 2.28, 0], [0.02, 0.01, 2.3]]}, {"site": "O1", "mean": -1.65, "tensor": [[-1.66, -0.12, 0.12], [-0.11, -1.56, -0.06], [0.13, -0.03, -1.72]]}, {"site": "O2", "mean": -1.61, "tensor": [[-1.5, -0.01, -0.15], [-0.02, -1.72, 0.07], [-0.17, 0.03, -1.6]]}, {"site": "O3", "mean": -1.71, "tensor": [[-1.8, -0.12, 0.08], [-0.09, -1.63, -0.1], [0.05, -0.12, -1.7]]}, {"site": "H1", "mean": 0.4, "tensor": [[0.4, 0.09, 0.06], [0.1, 0.42, 0.09], [0.06, 0.09, 0.38]]}, {"site": "H2", "mean": 0.38, "tensor": [[0.47, 0.06, 0], [0.06, 0.32, 0.05], [0.02, 0.06, 0.36]]}, {"site": "H3", "mean": 0.4, "tensor": [[0.34, -0.01, -0.09], [-0.02, 0.37, 0.02], [-0.1, 0.02, 0.5]]}]}, "structure": {"cell": {"a": 6.031, "b": 6.395, "c": 10.409, "beta": 124.83}, "sites": [["Ba", "4e", 0.27, 0.0619, 0.7467], ["Mn", "2a", 0, 0, 0], ["O", "4e", 0.1671, 0.0198, 0.2493], ["O", "4e", 0.2226, 0.7205, 0.0379], ["O", "4e", 0.3598, 0.2138, 0.0458], ["H", "4e", 0.3175, 0.5733, 0.8154], ["H", "4e", 0.3157, 0.7109, -0.0127], ["H", "4e", 0.284, 0.174, 0.4697]], "relaxed_in": "r²SCAN+U (U = 1.7 eV on Mn)", "starting_structure": "a measured one from the Crystallography Open Database"}, "ground_state": {"method": "r²SCAN+U", "program": "dft", "energy_above_hull_meV_per_atom": 0, "magnetic_order": "antiferromagnetic"}, "run_times": {"this_property": ["HSE06 single point (30 atoms, 8 k-points, spin-polarised): 23 s on 16 vCPUs (Intel Xeon).", "HSE06 DFPT permittivity and Born charges with their ground state (30 atoms, 8 k-points, spin-polarised): 7.6 min on 16 vCPUs (Intel Xeon).", "Together these used 2.1 vCPU-hours."]}}